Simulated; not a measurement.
{"formula": "BaI2", "space_group": "Pnma", "property": "an error bar on a formation energy", "method": {"name": "BEEF-vdW's ensemble, starting from the crystal as relaxed in r²SCAN+rVV10", "program": "VASP 6.6.1", "settings": {"compare": "elements"}, "run_in": "BEEF-vdW", "as_run": ["Energies in BEEF-vdW, by VASP. Each spread is one standard deviation over its ensemble of functionals, with the structures and densities held.", "The crystal was relaxed again in BEEF-vdW, and its volume grew by 7.9%."], "by_quantity": ["formation energy: BEEF-vdW, with its ensemble's spread"], "in_general": "The crystal, its elements and competing phases are relaxed in BEEF-vdW, which has an ensemble of variants (Wellendorff et al., 2012). All variants are GGAs with the same dispersion, so their spread misses shared errors. Of our 124 nonmagnetic compounds, 65% had a measured enthalpy within one spread. BEEF-vdW's formation enthalpies averaged 0.18 eV per atom too shallow for insulators, 0.12 for carbides, nitrides and borides, and about right for intermetallics. VASP gives the energies, their parts, forces and stresses, and ASE makes the ensemble's members from the parts. Our own scripts step the structures to their minima, take differences between phases, and work out the members' spread and shares."}, "notes": ["Energies in BEEF-vdW, by VASP. Each spread is one standard deviation over its ensemble of functionals, with the structures and densities held.", "It wasn't set against any competing phase."], "values": {"formation_energy_in_BEEF-vdW_in_eV_per_atom": -1.881, "spread_of_the_formation_energy_over_BEEF-vdW's_ensemble_in_eV_per_atom": 0.101}, "structure": {"cell": {"a": 8.886, "b": 5.272, "c": 10.692}, "sites": [["Ba", "4c", 0.2493, 0.25, 0.1213], ["I", "4c", 0.027, 0.25, 0.8316], ["I", "4c", 0.1439, 0.25, 0.431]], "relaxed_in": "r²SCAN+rVV10", "starting_structure": "a measured one from the Crystallography Open Database"}, "notes_on_the_results": {"notes": ["The crystal was relaxed again in BEEF-vdW, and its volume grew by 7.9%.", "Formation energy: −1.881 eV per atom, with a spread of 0.101, from bcc Ba (space group Im-3m) and solid I₂ (space group Cmce)."], "on_the_method": {"uncertainty_of_the_calculation": {"formation energy": "0.1 eV per atom"}}}, "run_times": {"this_calculation": ["VASP, BEEF-vdW single point (12 atoms, 12 k-points, light settings): 60 s on 16 vCPUs (AMD EPYC).", "The learned potential PET-OMat, finite-difference Hessian to precondition DFT's relaxation, 2 runs (12 atoms): 10 to 11 s each on 4 vCPUs (Intel Xeon).", "VASP, BEEF-vdW relaxation, 2 runs (12 atoms): 5.7 min (12 k-points, 5 steps) and 8.0 min (54 k-points, 3 steps) on 16 vCPUs (AMD EPYC).", "VASP, BEEF-vdW single point with its error ensemble, 3 runs: from 15 s (1 atom, 12×12×12 k-mesh) to 2.3 min (12 atoms, 54 k-points) on 16 vCPUs (AMD EPYC), summing to 3.0 min.", "Together these used 4.7 vCPU-hours."]}}